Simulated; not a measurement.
{"formula": "Co2ZnC", "space_group": "R3m", "property": "orbital make-up of the electronic states", "method": {"name": "r²SCAN, with Löwdin's projections of the states", "program": "our DFT code", "known_error": "In our tests on 61 crystals, our DFT code and VASP agreed within 0.05 eV on a centre and 1 point on a share nine times in ten, but another choice of orbitals often changes a share by 10 to 60% of itself, and typically moves a centre by 0.1 eV, or by 0.3 for an early metal's d and 0.7 for a metal's p."}, "notes": ["Our DFT code projects the states on free atoms' orbitals, made orthogonal by Löwdin's method, and our own script averages over energy, so counts and shares are approximate.", "A shell's centre is the mean energy of the middle 80% of its filled states, over all its element's atoms, and its marks are the means around their 10% and 90% points. Its count includes its share of the bonds, so a formally empty shell has one too.", "In our tests against measurement (in arXiv:1505.05245 and arXiv:2007.11150), r²SCAN put the d states of Zn and Cd 1.6 to 3.2 eV too high.", "Energies are from the Fermi level, and states are counted down to −12 eV, or −17 for Zn 3d and C 2p. A shell may have gaps between its marks, so its centre is a mean and needn't be a level. Weight in a distant band can pull a mark far out, and the centre too.", "Densities of states are of both spins, and are converged to about 5%, except beside narrow peaks and in dips. Those at the Fermi level are averaged over about 0.1 eV, so beside a steep edge they take in its tail.", "The rest of the states lies in shells that aren't named, such as most elements' outer s, or in no orbital, as between the atoms. Most metals' empty p shells aren't projected on, so their neighbours' counts and shares take in part of that weight.", "The remaining notes are on the crystal's structure and ground state.", "r²SCAN puts the magnetic metals Cr, Fe and Co too low in energy beside many of their compounds, so one that has been made can seem unstable, most of all where that element is among its competing phases."], "structure": {"cell": {"a": 2.802, "c": 17.902}, "sites": [["Co", "3a", 0, 0, 0], ["Co", "3a", 0, 0, 0.2249], ["Zn", "3a", 0, 0, 0.4462], ["C", "3a", 0, 0, 0.6129]], "relaxed_in": "r²SCAN", "starting_structure": "a calculated one from the Alexandria database"}, "values": {"filled_shells": {"Co 3d": {"electrons_per_atom": 7.8, "centre_eV": -1.92, "lower_mark_eV": -5.2, "upper_mark_eV": -0.4}, "Zn 3d": {"electrons_per_atom": 10.0, "centre_eV": -7.29, "lower_mark_eV": -7.7, "upper_mark_eV": -6.8}, "C 2p": {"electrons_per_atom": 3.4, "centre_eV": -5.73, "lower_mark_eV": -7.6, "upper_mark_eV": -3.7}}, "states_at_the_fermi_level_per_eV_per_atom": 0.49, "mean_states_per_eV_per_atom_in_ranges_from_the_fermi_level": {"−1.5 to 0 eV": 1.26, "−0.3 to 0 eV": 0.76, "0 to 0.3 eV": 0.32, "0 to 1.5 eV": 0.33}, "shares_at_the_fermi_level_percent": {"Co 3d": 77, "C 2p": 10, "the rest": 12}, "states_at_the_fermi_level_per_eV_per_atom_of_its_element": {"Co 3d": 0.76, "Zn 3d": 0.008, "C 2p": 0.2}}, "ground_state": {"method": "r²SCAN", "program": "our DFT code", "energy_above_hull_meV_per_atom": 195, "magnetic_order": "none"}, "notes_on_the_results": {"notes": ["Within 1.5 eV of the Fermi level the density of states, per eV and atom and averaged over about 0.1 eV, is highest (2.14) at −0.45 eV. It stays above half of that from −1.28 to −0.28 eV. Within 1.5 eV of the Fermi level it is lowest (0.17) at +0.35 eV."]}, "run_times": {"this_property": ["Our DFT code, r²SCAN single point with density of states (4 atoms, 15×15×15 k-mesh, 27×27×27 k-mesh for the density of states): 23 s on 16 vCPUs (AMD EPYC)."]}}